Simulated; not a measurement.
{"material": "amorphous Si₈₃Zr₁₂La₅ oxide", "nominal_atomic_percent": {"La": 1.68, "O": 66.39, "Si": 27.9, "Zr": 4.03}, "how_its_cells_were_made": "The learned potential PET-MAD-S 1.6 cooled 6 melts of about 101 atoms (starting temperature 4100 to 4400 K) at 90 to 98 K/ps, with its pressure corrected to DFT's, to 45% of their starting temperature, and then to 300 K in a few ps. VASP, in r²SCAN+rVV10 without spin, then relaxed each glass's atoms and volume at 0 K. Springs kept the hot anions from pairing. So fast a quench leaves more disorder than a real glass has, and the composition may really crystallise or unmix.", "cell": "Number 4 of 6. One cell's values scatter about the glass's.", "atoms_in_the_cell": {"La": 2, "O": 67, "Si": 28, "Zr": 4}, "structure": {"method": "A learned potential's quench, last relaxed in r²SCAN+rVV10 by our DFT code.", "cubic_cell_side_angstrom": 11.299, "positions_angstrom": {"La": [[0.23, 0.89, 10.79], [4.81, 3.01, 10.12]], "O": [[7.32, 9.0, 4.4], [9.34, 10.58, 2.31], [7.89, 9.85, 6.86], [0.83, 9.57, 1.46], [0.68, 8.8, 8.22], [4.11, 8.91, 5.68], [10.45, 7.48, 1.58], [0.49, 2.57, 8.0], [0.15, 6.32, 8.91], [10.0, 4.09, 9.14], [2.58, 1.87, 6.4], [2.56, 9.32, 3.5], [6.4, 10.85, 10.09], [9.11, 2.77, 7.09], [9.18, 6.37, 10.24], [2.41, 7.39, 9.82], [3.99, 5.22, 3.15], [2.22, 11.09, 10.61], [0.41, 11.01, 3.52], [6.84, 1.2, 7.71], [0.1, 8.32, 10.64], [6.95, 7.4, 11.24], [6.1, 3.69, 3.03], [2.47, 7.01, 4.84], [2.56, 0.13, 1.9], [4.76, 11.26, 6.66], [10.86, 2.55, 0.78], [6.92, 5.96, 9.04], [10.42, 4.22, 5.51], [6.88, 0.28, 5.17], [1.26, 3.61, 4.32], [3.07, 9.77, 7.95], [4.62, 0.92, 0.21], [6.02, 4.86, 6.86], [1.32, 4.29, 1.76], [6.34, 6.36, 4.51], [0.98, 0.04, 7.56], [1.54, 9.37, 5.84], [8.94, 0.22, 11.21], [6.81, 10.78, 1.37], [5.22, 2.33, 5.85], [7.08, 7.36, 6.84], [7.82, 3.81, 4.94], [2.96, 5.16, 11.11], [8.05, 1.63, 2.01], [11.21, 5.09, 11.2], [9.68, 4.54, 1.99], [4.4, 9.92, 0.54], [4.02, 3.17, 8.11], [4.35, 7.3, 0.41], [3.66, 4.24, 5.58], [5.78, 5.31, 1.06], [10.53, 8.71, 3.85], [8.6, 5.35, 7.01], [5.58, 9.11, 7.94], [3.93, 3.41, 1.33], [6.96, 2.44, 10.31], [9.8, 1.41, 9.12], [8.67, 6.9, 3.46], [0.11, 1.65, 5.65], [2.15, 2.64, 10.95], [6.27, 7.67, 2.35], [0.11, 6.21, 3.61], [7.93, 8.42, 9.06], [9.34, 10.75, 4.89], [1.79, 7.17, 1.08], [10.06, 2.45, 3.67]], "Si": [[7.85, 10.27, 5.28], [6.0, 0.96, 6.38], [8.32, 0.15, 1.39], [2.91, 6.78, 11.24], [7.12, 8.72, 7.69], [1.1, 1.52, 6.9], [10.25, 7.24, 3.18], [7.16, 7.51, 3.72], [10.24, 10.29, 3.63], [2.67, 8.6, 4.95], [7.12, 5.86, 7.42], [4.95, 4.4, 2.13], [5.82, 6.96, 0.98], [7.77, 7.04, 9.92], [10.18, 2.73, 8.3], [4.4, 9.74, 7.05], [0.87, 7.7, 9.36], [10.44, 5.46, 9.84], [10.99, 4.08, 1.15], [5.69, 10.87, 0.21], [0.45, 8.11, 0.9], [8.93, 4.06, 6.11], [3.31, 11.18, 0.45], [2.46, 3.82, 0.64], [11.14, 2.96, 4.73], [3.8, 2.94, 6.55], [1.63, 10.34, 2.67], [1.56, 9.84, 7.38]], "Zr": [[7.77, 0.94, 9.51], [1.95, 5.38, 3.83], [8.43, 3.27, 2.94], [5.62, 4.59, 4.94]]}}, "density": {"method": "The volume that VASP's r²SCAN+rVV10 gave after the learned potential's quench.", "known_error": "It was 4% from the measured density (root mean square) in 45 oxide glasses and dense films.", "g_per_cm3": 2.88}, "thermal_conductivity": {"method": "Calculated by the harmonic theory of Allen and Feldman, in r²SCAN+rVV10 without spin, by our plane-wave PAW DFT code. That relaxed the cell's atoms again at its volume, to 0.003 eV/Å, and found its force constants by perturbation theory, at 500 eV and Γ. They were interpolated to 4×4×4 wavevectors, with the long-ranged forces of the Born charges. A mode's diffusivity sums its couplings to the others by the heat flux, and we gave that sum's delta function a Gaussian's standard deviation of 1.4 meV, which is four spacings of the lower half of the modes. The modes have Bose–Einstein statistics, and the structure is frozen at every temperature. Anharmonicity, the long free paths of sound waves, any electrons' heat and a film's interfaces are left out.", "known_error": "It usually reads low, and it failed its check on films. For about 55 bulk oxide glasses at room temperature, it gave a median 0.8 of the measured value, and 0.65 to 1.1 for eight in ten. About a quarter of those were measured as diffusivities, which we multiplied by our own heat capacities. For 19 oxide and nitride films the median was 0.8 too, but that range was 0.5 to 1.6, and it predicted the changes between one laboratory's films no better than assuming none. In–Zn and In–Ga–Zn oxides read 0.45 to 0.75, and no oxide of Hf or Zr could be checked. Other temperatures are nearly unchecked, and the cold values can be much lower still, as Si₃N₄'s was at 100 K.", "cautions": ["Some of these results are doubtful; see the notes after them."], "at_300_k_w_per_m_k": 0.772, "along_x_y_and_z_at_300_k_w_per_m_k": [0.975, 0.599, 0.741], "by_temperature_w_per_m_k": {"100 K": 0.412, "150 K": 0.553, "200 K": 0.649, "250 K": 0.719, "300 K": 0.772, "400 K": 0.847, "500 K": 0.895, "600 K": 0.927}, "notes_on_the_results": {"cautions": ["In this cell, some interpolated modes away from Γ are imaginary, and are left out."]}}, "dielectric_response": {"method": "Perturbation theory in r²SCAN+rVV10 by our DFT code, on a shifted 2×2×2 mesh, with the ions' part from the harmonic modes at Γ. One soft mode can dominate that part in a cell.", "known_error": "These weren't themselves checked against measurements. In 356 oxide cells both constants were a median 2% above those of a method in VASP, whose static constant erred by about 25% against measured oxides. That one was 1.6 to 1.8 times too high for five of nine films with much La or Zr, and only 0.4 to 0.6 of the four highest measured constants, those of Nb₂O₅, SrTa₂O₆, LaLuO₃ and a bismuth borate.", "electronic_dielectric_constant": 2.52, "static_dielectric_constant": 6.61, "mean_born_charges_e": {"La": 3.86, "O": -1.74, "Si": 3.26, "Zr": 4.4}}, "run_times": ["r²SCAN+rVV10 relaxation, perturbation theory with a field and Allen–Feldman sums in our DFT code (101 atoms): 507 s on 16 vCPUs (AMD EPYC)."]}